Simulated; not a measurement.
{"formula": "Na2UF8", "space_group": "I4/mmm", "property": "point defect", "of": {"defect": "S on F's site"}, "method": {"name": "r²SCAN supercell at one k-point, searched from several starting structures in PBEsol, corrected for its size, and set against HSE06's band edges", "program": "VASP 6.6.1, with our DFT code for the band edges and the permittivity, and pydefect 0.10.1 for the correction", "known_error": "Twenty-four acceptors' levels were 0.26 eV from measured ones on average, and mostly too deep; formation energies were 0.5 eV off for Schottky and Frenkel pairs, nearly all in halides, and a like calculation of neutral oxygen vacancies was 0.8 eV off."}, "notes": ["Charges from +3 to −1 were calculated, in a supercell of 55 atoms whose images lie 10.1 Å apart. There, at one mean-value k-point, away from Γ, VASP relaxed 14 defect structures with PBEsol, and then, with r²SCAN, the best at each charge that the defect held. A relaxation stops, often at its first step in the second functional, once it is predicted to gain under 4 meV more in the first or 8 meV in the second, and that gain is counted. One that runs out of steps may have up to 50 meV left. The size correction (after Kumagai and Oba) uses a static permittivity of 4.5 to 6.3 by axis.", "The band edges are HSE06's, by our DFT code, 4.7 eV apart. Aligned by the mean electrostatic potential, HSE06's valence-band top lies 1.05 eV below r²SCAN's, and its conduction-band bottom 0.40 eV above r²SCAN's, whose gap is 3.22 eV with the supercell's settings. These values leave out spin–orbit coupling, which narrows the ground state's gap by 0.18 eV. Unless it is said below, a deep level stays put while those edges move, so its depth changes by that edge's shift.", "The remaining notes are on the crystal's structure and ground state.", "In our tests against measurement, r²SCAN bound uranium's fluorides and chlorides too strongly, by 0.06 to 0.24 eV per atom, and most at its highest valences.", "Where empty 5f levels set the gap, that in r²SCAN can be far narrower than a hybrid functional's, and we haven't tested it against measurement.", "With spin–orbit coupling a gap in r²SCAN is usually too narrow, so it needn't be nearer the real one than the gap without."], "caution": "Some of these results are doubtful; see the notes after them.", "structure": {"cell": {"a": 5.497, "c": 10.466}, "sites": [["Na", "4d", 0, 0.5, 0.25], ["U", "2a", 0, 0, 0], ["F", "16m", 0.2215, 0.2215, 0.1182]], "relaxed_in": "r²SCAN", "starting_structure": "a calculated one from the Materials Project"}, "values": {"stable_charges": null, "transition_levels": null, "formation_energy_with_fermi_level_at_valence_band_top_eV": null, "formation_energy_with_fermi_level_in_mid_gap_eV": null}, "ground_state": {"method": "r²SCAN", "program": "our DFT code", "energy_above_hull_meV_per_atom": 0, "magnetic_order": "none"}, "notes_on_the_results": {"notes": ["The defect's levels aren't settled, since at a charge of +3 and −1 the whole cell rearranged. Started from the same rearrangement, the perfect supercell gains nothing that matters in PBEsol, so the rearrangement is the defect's own, and reaches too far for this cell.", "The study goes on without counting those runs of the defect, so none of the numbers below is settled. That leaves no calculated state at a charge of +3 and −1, though one there may be stable. It may lie far lower, so any formation energy below may be far too high, and any charge beyond those that were calculated is a guess. As the Fermi level rises through the gap, the defect's charge goes from +2 to +1, then 0. (+2/+1) lies 2.55 eV above the valence-band top and 2.12 eV below the conduction-band bottom. (+1/0) isn't settled: at a charge of 0, not every starting structure settled in the search for a distortion that traps its electron. It isn't known whether the defect can turn negative.", "At a charge of +1, it has 1 F at 1.65 Å, where F had 1 U at 2.12 Å, 2 Na at 2.39 Å and 3 F at 2.43 to 2.47 Å (of which 2 Na are now 3.63 to 3.68 Å away, 1 U is now 2.65 Å away and 2 F are now 3.03 to 3.08 Å away), and lies 1.6 Å off the site, and one F atom has moved 0.9 Å away from the defect's site. At a charge of +2, with one unpaired electron and 78% of the atoms' spin on one S and one U, it has 1 F at 1.59 Å, where F had 1 U at 2.12 Å, 2 Na at 2.39 Å and 3 F at 2.43 to 2.47 Å (of which 2 Na are now 3.99 Å away, 1 U is now 3.00 Å away and 2 F are now 3.13 to 3.26 Å away), and lies 2.0 Å off the site, and one F atom has moved 1.2 Å away from the defect's site.", "Formation energy, not settled: 6.46 eV with the Fermi level in mid-gap (1.80 eV at the valence-band top and 8.76 eV or less at the conduction-band bottom), under the conditions of growth that favour the defect most, with chemical potentials, counted from the elements at 0 K, of −4.78 eV for S and −1.44 eV for F, in equilibrium with solid SF₆ from the Materials Project, solid Na₃UF₈ from the Materials Project and solid NaUF₆ from our own calculations.", "At a charge of +3, +1 and −1 at least one starting structure didn't settle, or rearranged the whole cell, and is left out. Much of the conduction-band bottom lies on U, whose 5f levels r²SCAN misplaces, so the defect's levels are less sure than usual.", "These further numbers aren't settled. States at a charge of +3 and −1 aren't counted, since the whole cell rearranged. If they are counted, then by r²SCAN's own states, at +3, +2, +1 and −1, (+3/+1) lies 1.34 eV below the conduction-band bottom, and (+1/−1) lies 0.43 eV below the conduction-band bottom. The formation energy in mid-gap is then 4.69 eV, under the conditions of growth that favour the defect most. At a charge of 0 the search for a trapped electron found one that is bound by 1.90 eV, but its level reached the gap's other edge, where this method can't follow it. The distortion that traps the electron costs 0.66 eV, so that its light would peak at 2.10 eV. With a calculated band mass of 15 free-electron masses, a hydrogen-like model would bind the electron at a charge of 0 by roughly 8.1 eV, though it doesn't hold for so tight an orbit.", "At a charge of +2 it has moved so far that it is really an interstitial beside a vacancy. Only the nearest neighbours are listed, so longer bonds may be left out."]}, "run_times": {"this_property": ["Our DFT code, r²SCAN single point (11 atoms, 75 k-points): 13 s on 4 vCPUs (Intel Xeon).", "Our DFT code, HSE06 single point with band energies (11 atoms, 32 k-points, bands at 1 k-point): 14 s on 16 vCPUs (AMD EPYC).", "Our DFT code, r²SCAN single point with band energies (11 atoms, 147 k-points, bands at 4 k-points): 9 s on 4 vCPUs (Intel Xeon).", "Our DFT code, r²SCAN DFPT Γ-point phonons, permittivity and Born charges with their ground state (11 atoms, 75 k-points): 88 s on 16 vCPUs (AMD EPYC).", "pydefect, finite-size charge corrections, 23 runs: 1 to 3 s each on 4 vCPUs (AMD EPYC), summing to 53 s.", "Its runs, timed or not, include those on the perfect crystal, and any on an element, but not those behind its hull of competing phases."]}}